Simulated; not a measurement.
{"formula": "Sr2BiAlO6", "space_group": "Fm-3m", "property": "refractive index and optical absorption", "method": {"name": "r²SCAN by independent particles, moved to HSE06's gap, without excitons, local fields, phonons or spin–orbit coupling", "program": "dft", "known_error": "In our tests on 54 crystals with direct gaps over 1.2 eV, it missed the refractive index measured below the gap by 3% on average, while Abbe numbers were about a quarter too high, and absorption near the edge was often only half the measured."}, "notes": ["The onsets share the error of HSE06's gap. In our tests on 150 semiconductors to which it gave 1 to 4 eV, HSE06 missed the measured gap by 0.3 eV on average, and was up to about 1 eV too narrow in ionic ones."], "caution": "Some of these results are doubtful; see the notes after them.", "values": {"refractive_index_at_long_wavelengths": 2.01, "electronic_permittivity": 4.02, "refractive_index_at_589_nm": 2.09, "abbe_number": null, "onset_of_direct_absorption_at_1_per_μm_eV": 2.69, "onset_above_band_gap_eV": 0.81, "onset_of_direct_absorption_at_10_per_μm_eV": 3.63, "direct_absorption_at_589_nm_per_μm": 0, "efficiency_of_an_ideal_solar_cell_0.5_μm_thick_by_direct_absorption_percent": 5.9}, "structure": {"cell": {"a": 7.944}, "sites": [["Sr", "8c", 0.25, 0.25, 0.25], ["Bi", "4a", 0, 0, 0], ["Al", "4b", 0.5, 0.5, 0.5], ["O", "24e", 0.26, 0, 0]], "relaxed_in": "r²SCAN", "starting_structure": "a calculated one from the Materials Project"}, "ground_state": {"method": "r²SCAN", "program": "dft", "energy_above_hull_meV_per_atom": 36, "magnetic_order": "none"}, "notes_on_the_results": {"notes": ["Every transition is moved up by 0.97 eV, which makes the least direct gap 1.89 eV, as in HSE06. That is also its band gap.", "The transition across r²SCAN's least direct gap, at Γ, is forbidden or nearly so: its Kane energy 2|p|²/m is under 0.01 eV. The first transition at that point whose mean Kane energy is 1 eV or more lies 0.80 eV higher.", "Direct absorption that is under 1 per μm, but can still matter in a thick piece, begins at the least direct gap of 1.89 eV.", "Up to 9 eV, the mean ε₂, smoothed by 0.1 eV, has a peak of 1.8 at 4.7 eV.", "The index rises by 0.1111 from 656 to 486 nm, for an Abbe number of 9.8, which doesn't count, since the crystal absorbs at or near those wavelengths.", "Sunlight (AM1.5G) offers 17.3 mA/cm² above the band gap of 1.89 eV, of which a film 500 nm thick on a mirror, with no reflection at its front, absorbs 4.1. With only the radiative loss of a perfect absorber with that gap, a film's efficiency would be 5.9%. That is as uncertain as the absorption near the edge.", "The shift exceeds the gap that it corrects, so the strength of the absorption near the edge is uncertain. If p, d or f levels of Bi form a band edge, spin–orbit coupling mixes them, which can brighten a weak or forbidden transition, though not one that parity forbids.", "The remaining notes are on the crystal's structure and ground state.", "At its size, the gap in r²SCAN is typically 20 to 40% too narrow, by our tests, and can be under half the real one."]}, "run_times": {"this_property": ["HSE06 single point with band energies (10 atoms, 5×5×5 k-mesh, bands at 1 k-point): 8 s on 16 vCPUs (AMD EPYC).", "r²SCAN single point with independent-particle optics (10 atoms, 7×7×7 k-mesh, 76 bands, k·p interpolation between the k-points): 24 s on 4 vCPUs (AMD EPYC).", "r²SCAN single point with independent-particle optics (10 atoms, 7×7×7 k-mesh, 1 k-point for the optics, 24 empty bands): 9 s on 4 vCPUs (AMD EPYC).", "Together these used 4.3 vCPU-minutes."]}}